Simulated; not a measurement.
{"formula": "ZrCoBi", "space_group": "F-43m", "property": "point defect", "of": {"defect": "N on Bi's site"}, "method": {"name": "r²SCAN supercell at one k-point, searched from several starting structures in PBEsol, corrected for its size, and set against HSE06's band edges", "program": "VASP 6.6.1, with our DFT code for the band edges and the permittivity, and pydefect 0.10.1 for the correction", "known_error": "This sort of defect wasn't checked systematically, but donors' levels deeper than 0.1 eV were 0.4 eV from measured ones on average, and anion vacancies' 0.6 eV; formation energies were 0.5 eV off for Schottky and Frenkel pairs, nearly all in halides, and a like calculation of neutral oxygen vacancies was 0.8 eV off."}, "notes": ["This method has missed carriers that trap themselves on low-spin Co in its oxides, so it may miss one on Co here, and a level near a band edge may in truth be deeper.", "An electron that might trap itself beside it wasn't sought. Only the nearest neighbours are listed, so longer bonds may be left out."], "caution": "The crystal's structure or ground state is in some doubt; see the notes after the results.", "values": {"stable_charges": null, "transition_levels": null, "formation_energy_with_fermi_level_at_valence_band_top_eV": null, "formation_energy_with_fermi_level_in_mid_gap_eV": null}, "structure": {"cell": {"a": 6.184}, "sites": [["Zr", "4a", 0, 0, 0], ["Co", "4c", 0.25, 0.25, 0.25], ["Bi", "4b", 0.5, 0.5, 0.5]], "relaxed_in": "r²SCAN", "starting_structure": "a calculated one from the Materials Project"}, "ground_state": {"method": "r²SCAN", "program": "our DFT code", "energy_above_hull_meV_per_atom": 0, "magnetic_order": "none"}, "notes_on_the_results": {"notes": ["Each charge that seems stable turns on an energy that this method can't give, so none of the numbers below is settled.", "Charges from +4 to −4 were calculated, in a supercell of 48 atoms whose images lie 10.7 Å apart. There, at one mean-value k-point, away from Γ, VASP relaxed 39 defect structures with PBEsol, and then, with r²SCAN, the best at each charge that the defect held. A relaxation stops, often at its first step in the second functional, once it is predicted to gain under 4 meV more in the first or 8 meV in the second, and that gain is counted. One that runs out of steps may have up to 50 meV left. The size correction (after Kumagai and Oba) uses a static permittivity of 28.", "The band edges are HSE06's, by our DFT code, 1.3 eV apart. Aligned by the mean electrostatic potential, HSE06's valence-band top lies 0.26 eV below r²SCAN's, and its conduction-band bottom 0.07 eV below r²SCAN's, whose gap is 1.13 eV with the supercell's settings. These values leave out spin–orbit coupling, which narrows the ground state's gap by 0.03 eV. Unless it is said below, a deep level stays put while those edges move, so its depth changes by that edge's shift.", "As the Fermi level rises through the gap, the defect's charge goes from +3 to −2, then −4. (+3/−2) isn't settled: at a charge of +2, a further electron may well be held like the one before it, but this method can't show by how much. Whatever that state's energy, the charges +3 and +1 cross 0.94 eV above the valence-band top and 0.37 eV below the conduction-band bottom. The charge of +3 may not be stable at all, since the state at a charge of −1 may lie lower. The charge of −2 may not be stable at all, since the state at a charge of +2 may lie lower. (−2/−4) isn't settled: at a charge of −3, its hole might trap itself in so polar a crystal, and no distortion that would trap it was calculated. The charge of −2 may not be stable at all, since the state at a charge of −3 may lie lower.", "At a charge of −2, it has 1 Co at 1.90 Å and 3 Zr at 1.99 to 2.17 Å, where Bi had 4 Co at 2.68 Å and 6 Zr at 3.09 Å (of which 3 Zr are now 3.49 to 4.26 Å away and 3 Co are now 3.15 to 3.88 Å away), and lies 1.4 Å off the site, and one Zr atom has moved 1.5 Å towards the defect's site. At a charge of +3, with one unpaired electron and 79% of the atoms' spin on three Co, it has 3 Co at 1.73 to 1.99 Å and 3 Zr at 2.17 to 3.18 Å, where Bi had 4 Co at 2.68 Å and 6 Zr at 3.09 Å (of which 3 Zr are now 3.47 to 4.22 Å away and 1 Co is now 3.75 Å away), and lies 1.2 Å off the site, and one Co atom has moved 2.8 Å towards the defect's site. At a charge of −4, it has 1 Co at 1.88 Å and 4 Zr at 1.97 to 2.37 Å, where Bi had 4 Co at 2.68 Å and 6 Zr at 3.09 Å (of which 2 Zr are now 4.08 Å away and 3 Co are now 3.26 to 3.40 Å away), and lies 1.2 Å off the site, and one Zr atom has moved 2.2 Å towards the defect's site.", "At a charge of 0 it can rearrange, but the best such structure that was found misses being stable by 0.42 eV where it comes nearest: it has 2 Co at 1.88 Å and 5 Zr at 2.37 to 3.02 Å, where Bi had 4 Co at 2.68 Å and 6 Zr at 3.09 Å (of which 1 Zr is now 3.71 Å away and 2 Co are now 3.33 Å away), and lies 0.8 Å off the site.", "Formation energy: 6.09 eV with the Fermi level in mid-gap (4.12 eV at the valence-band top and 3.81 eV at the conduction-band bottom), under the conditions of growth that favour the defect most, with chemical potentials, counted from the elements at 0 K, of −2.65 eV for N and 0.00 eV for Bi, in equilibrium with elemental Co and solid ZrN from our own calculations.", "These further numbers aren't settled. States at a charge of −1 and −3 aren't counted, since a carrier might trap itself more deeply. If they are counted, then by r²SCAN's own states, at +4, +3, +2, +1, 0, −1, −2, −3 and −4, the metastable (−1/−2) lies 0.49 eV above the valence-band top, the metastable (−3/−4) lies 0.65 eV below the conduction-band bottom, (+3/−2) lies 0.62 eV below the conduction-band bottom, (−2/−4) lies 0.58 eV below the conduction-band bottom and (+3/+2) lies 0.09 eV inside the conduction band. A carrier in a wide orbital is counted from its band edge there, and moves with it from r²SCAN to HSE06. The energy of so spread a hole depends on the cell. At its one k-point, the perfect crystal's highest filled level lies 0.20 eV below the valence-band top.", "The remaining notes are on the crystal's structure and ground state.", "Spin–orbit coupling narrows the gap in r²SCAN little, if at all. In our tests on such compounds of Pb, Bi or Po, that gap was typically 20 to 30% narrower than HSE06's, which may itself be too wide."]}, "run_times": {"this_property": ["Our DFT code, r²SCAN single point (3 atoms, 6×6×6 k-mesh): 4 s on 4 vCPUs (AMD EPYC).", "Our DFT code, HSE06 single point with band energies (3 atoms, 6×6×6 k-mesh, bands at 2 k-points): 18 s on 16 vCPUs (AMD EPYC).", "Our DFT code, r²SCAN single point with band energies (3 atoms, 7×7×7 k-mesh, bands at 4 k-points): 5 s on 4 vCPUs (AMD EPYC).", "Our DFT code, r²SCAN DFPT Γ-point phonons, permittivity and Born charges with their ground state (3 atoms, 6×6×6 k-mesh, further k-points of its own for the field's response): 10 s on 4 vCPUs (AMD EPYC).", "pydefect, finite-size charge corrections, 44 runs: 1 to 3 s each on 4 vCPUs, summing to 88 s.", "Its runs, timed or not, include those on the perfect crystal, and any on an element, but not those behind its hull of competing phases."]}}